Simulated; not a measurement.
{"formula": "Rb3Ag2CrCl9", "space_group": "P-3m1", "property": "relaxed structure and formation energy", "method": {"name": "r²SCAN+U+rVV10 (U = 1 eV on Cr)", "program": "dft", "known_error": "On oxides and halides with a U in our tests, it missed measured formation enthalpies by 0.03 eV per atom and volumes by 2% on average. Its competing phases and elements may have used any of our builds. Put on one zero, their energies agreed within 0.13 meV per atom in nine of ten, but about one magnetic run in fifty ended in another state."}, "notes": ["A learned potential took the relaxation's first steps, and DFT finished it. No distortion of lower symmetry was looked for, except any that an order of spins or orbitals brings, so the crystal may be unstable against one.", "The hull is built from a list of measured and predicted phases of these elements, in the same method. Most of those were relaxed by a learned potential and then loosely by DFT, which in a few left the potential's cell as it was.", "The energies of the metals with a U, and of O₂, F₂ and Cl₂, each have a shift that is fitted to measured formation enthalpies.", "The states at the Fermi level are averaged over about 0.1 eV.", "A label such as Rb1 counts that element's sites, in the structure's order.", "The formation energy is relative to bcc Rb, fcc Ag, Cr's fitted energy and Cl₂'s fitted energy.", "Our list of phases has no other structure of this formula, so none was compared.", "r²SCAN+U+rVV10 can choose the wrong magnetic order, or give one to a crystal that really has none."], "caution": "Some of these results are doubtful; see the notes after them.", "structure": {"cell": {"a": 7.102, "c": 8.747}, "sites": [["Rb", "1a", 0, 0, 0], ["Rb", "2d", "1/3", "2/3", 0.3265], ["Ag", "2d", "1/3", "2/3", 0.8313], ["Cr", "1b", 0, 0, 0.5], ["Cl", "3e", 0.5, 0, 0], ["Cl", "6i", 0.1575, 0.8425, 0.6553]], "relaxed_in": "r²SCAN+U+rVV10 (U = 1 eV on Cr)", "before_relaxation": {"source": "a calculated one from the Alexandria database", "space_group": "P-3m1", "cell": {"a": 7.247, "c": 8.923}, "sites": [["Rb", "1a", 0, 0, 0], ["Rb", "2d", "1/3", "2/3", 0.3257], ["Ag", "2d", "1/3", "2/3", 0.832], ["Cr", "1b", 0, 0, 0.5], ["Cl", "3e", 0.5, 0, 0], ["Cl", "6i", 0.1553, 0.8447, 0.6532]]}}, "values": {"formation_energy_eV_per_atom": -1.512, "energy_above_hull_meV_per_atom": 14, "band_gap_eV": 0.0, "states_at_fermi_level_per_eV_per_atom": 0.14, "unenhanced_sommerfeld_coefficient_mJ_per_K2_per_mol_of_atoms": 0.33, "density_g_per_cm3": 3.66, "volume_Å3_per_atom": 25.47, "magnetic_order": "ferromagnetic", "kind_of_order_is_decided_in_this_method": true, "net_moment_μB_per_formula_unit": 4.0, "dimensions_of_bonding": 3, "is_polar": false, "nearest_neighbours_Å": {"Cr–Cl": 2.37, "Ag–Cl": 2.53, "Rb–Cl": 3.52}, "neighbours": {"Rb1": "12 Cl (6 at 3.55 and 6 at 3.58 Å) [RbCl₁₂ cuboctahedron]", "Rb2": "12 Cl (3 at 3.52, 6 at 3.56 and 3 at 3.60 Å) [RbCl₁₂ cuboctahedron]", "Ag": "6 Cl (3 at 2.53 and 3 at 2.65 Å) [AgCl₆ octahedron]", "Cr": "6 Cl at 2.37 Å [CrCl₆ octahedron]", "Cl1": "2 Ag at 2.53 Å (180° apart) and 4 Rb (2 at 3.52 and 2 at 3.55 Å)", "Cl2": "1 Cr at 2.37 Å, 1 Ag at 2.65 Å (Cr–Cl–Ag 180°) and 4 Rb (2 at 3.56, 1 at 3.58 and 1 at 3.60 Å)"}, "lowest_mixture_of_other_formulas": [{"formula": "Rb3Cr2Cl9", "space_group": "P6_3/mmc", "share_of_atoms": 0.467, "formation_energy_eV_per_atom": -1.846, "structure_is_by_analogy": true}, {"formula": "RbAgCl3", "space_group": "Pm-3m", "share_of_atoms": 0.333, "formation_energy_eV_per_atom": -1.298, "structure_is_from": "the Materials Project"}, {"formula": "AgCl", "space_group": "Fm-3m", "share_of_atoms": 0.1, "formation_energy_eV_per_atom": -0.617, "structure_is_from": "the Materials Project"}, {"formula": "Rb2AgCl3", "space_group": "Pnma", "share_of_atoms": 0.1, "formation_energy_eV_per_atom": -1.699, "structure_is_from": "the Materials Project"}], "energy_above_that_mixture_meV_per_atom": 14}, "notes_on_the_results": {"notes": ["Through its 6 Cl, Ag shares corners with 3 Ag (Ag–Cl–Ag 180°) and 3 Cr. Through its 6 Cl, Cr shares corners with 6 Ag. That count leaves out Rb.", "The Cr ions lie on a symmetry axis and, by a rough count from the net moment, may have their d level partly filled. Uniform strains that split it led to no clearly lower state, but no run started from a Jahn–Teller distortion that alternates from ion to ion. So r²SCAN+U+rVV10 could have missed a gap that needs such a distortion, or an order of the orbitals or charges.", "Occupations of the d shells' natural orbitals, out of 1 for each spin, with U = 1 eV on Cr: Cr, majority 0.99 × 3, 0.40 × 2 and minority 0.24 × 2, 0.08 × 3.", "The electrons with a U may settle in several states, and this is the lowest that a search found in this cell.", "Its Fermi level lies about 0.2 eV below a gap of about 1.0 eV, with 1 hole between them for every 15 atoms.", "The crystal comes out as a metal with its U, which suits insulators: a U favours moments, and an order of charges or orbitals that would open a gap can be missed."]}, "run_times": {"relaxation_and_ground_state": ["The learned potential PET-OMat, first guess at the structure, which DFT may not use (15 atoms): 7 s on 4 vCPUs (Intel Xeon).", "r²SCAN+U+rVV10 single point, 13 runs (15 atoms, spin-polarised): from 8 s to 38 s (both of those: 36 k-points) on 4 vCPUs, summing to 4.5 min.", "r²SCAN+U+rVV10 single point, 14 runs (spin-polarised): from 4 s (15 atoms, 100 k-points, light settings) to 79 s (30 atoms, 144 k-points) on 16 vCPUs, summing to 5.4 min.", "r²SCAN+U+rVV10 search for the lowest filling of the orbitals, 2 runs (15 atoms, 9 k-points, spin-polarised, light settings): 10 to 23 s each on 4 vCPUs (AMD EPYC).", "r²SCAN+U+rVV10 relaxation (15 atoms, 135 k-points, spin-polarised, 5 steps): 25 s on 16 vCPUs (Intel Xeon).", "r²SCAN+U+rVV10 single point (15 atoms, 100 k-points, light settings): 12 s on 4 vCPUs (AMD EPYC).", "r²SCAN+U+rVV10 single point with band energies, 3 runs (15 atoms, 288 k-points, spin-polarised): from 10 s (bands at 11 k-points) to 18 s (bands at 104 k-points) on 16 vCPUs (AMD EPYC), summing to 39 s.", "Together these used 2.1 vCPU-hours."]}}